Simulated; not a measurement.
{"formula": "Tl3BiO3", "space_group": "P2_1/m", "property": "lattice thermal conductivity", "of": {"temperature_K": 600}, "method": {"name": "the phonons' Boltzmann equation with three-phonon, four-phonon and isotope scattering, and wave-like tunnelling between branches, on forces from r²SCAN+rVV10", "program": "The DFT code, phono3py 4.13 and FourPhonon 1.3, with our own scripts for the force constants", "known_error": "In our tests near 300 K, some in PBEsol, crystals that were too anharmonic for this method or had imaginary modes came out at 0.3 to 4 times the measured value."}, "notes": ["The crystal is taken as perfectly ordered, and any mixing of its elements on one kind of site, as in a solid solution, would usually lower the conductivity, and greatly if their masses differ widely.", "An element's sites are numbered in the order in which the structure lists them.", "Wavevectors q are in the reciprocal axes of the conventional cell.", "The vibrations are calculated without spin–orbit coupling, which can shift them with such heavy atoms.", "The remaining notes are on the crystal's structure and ground state.", "The gap in r²SCAN+rVV10 is typically 20 to 30% too narrow, by our tests."], "caution": "Some of these results are doubtful; see the notes after them.", "structure": {"cell": {"a": 8.473, "b": 3.55, "c": 9.782, "beta": 92.02}, "sites": [["Tl", "2e", 0.0752, 0.25, 0.3459], ["Tl", "2e", 0.5883, 0.25, 0.8539], ["Tl", "2e", 0.6635, 0.25, 0.3828], ["Bi", "2e", 0.1689, 0.25, 0.9127], ["O", "2e", 0.1448, 0.25, 0.6924], ["O", "2e", 0.6091, 0.25, 0.1232], ["O", "2e", 0.9883, 0.25, 0.1118]], "relaxed_in": "r²SCAN+rVV10", "starting_structure": "a guess, made by putting other elements into another crystal's structure, and relaxing or resizing it with learned potentials"}, "values": {"conductivity_W_per_m_K": null}, "ground_state": {"method": "r²SCAN+rVV10", "program": "dft", "energy_above_hull_meV_per_atom": 16, "magnetic_order": "none"}, "notes_on_the_results": {"notes": ["The conductivity isn't settled, since at 600 K the calculated widths of its phonons are on average 23.9% of their frequencies, counting none as over 100%, and we trust this perturbation theory only up to 8%. The fitted force constants give no imaginary phonon.", "Much of the heat would pass by tunnelling between modes, which this method overestimates in a crystal of weakly bound layers, chains or molecules. The solution itself came to 0.62 W/(m K), as a mean over directions. That and the figures below may be far off, and count as no values. In our tests, crystals that were too anharmonic mostly came out at 0.4 to 0.9 times their measured conductivities, but CuI at 4 times. The force constants were fitted to the forces in 100 randomly displaced supercells, with Born charges found by perturbation theory with r²SCAN.", "By direction, the solution came to 0.45 W/(m K) along a, 0.98 along b and 0.44 along c, and its principal values are 0.43, 0.47 and 0.98. The lowest lies 35° from c. The lowest isn't settled, since much of it is tunnelling between modes, which this method overestimates across weakly bound layers or chains.", "The heat capacity is 1.93 MJ/(m³ K). In displacements as large as classical thermal motion's, the cubic forces are 30% of the harmonic ones. The strongest bonds set that figure, which says little of a loosely held atom. Over all the modes, most of which carry little heat, the phonons' widths are on average 23.9% of their frequencies. Four-phonon collisions make 25% of the scattering of those that carry the heat.", "Half of the heat is carried by phonons below 22 cm⁻¹, and nine tenths below 223, in a spectrum that reaches 502 and whose widest gap runs from 428 to 459. Half is carried by free paths of over 3.7 nm, in modes that hold 1.5% of the heat capacity. Half is carried by phonons that are faster than 1.1 km/s, and half by those that live longer than 3.4 ps. These medians follow whichever modes still carry the heat, so more scattering can raise them.", "By frequency, in steps of 50 cm⁻¹ from zero, the shares of the heat are 71, 14, 2, 1, 3, 2 and 3%, with 4% above 350. By branch, counted from the lowest at each wavevector, the first 6 carry 23, 19, 19, 1, 2 and 1%, and the other 36 together 34%.", "These are the 8 modes with the largest shares of the heat on this mesh of 595 wavevectors, each with its number of equivalent wavevectors, its frequency, speed and lifetime, and their joint share: branch 3 at q = (0, 0, 1/5), ×2, 12 cm⁻¹, 1.7 km/s, 20 ps, 2.3%; branch 3 at q = (1/7, 0, 0), ×2, 9 cm⁻¹, 1.6 km/s, 28 ps, 2.1%; branch 3 at q = (0, 1/17, 1/5), ×4, 17 cm⁻¹, 2.1 km/s, 8.1 ps, 2.0%; branch 3 at q = (0, 1/17, 0), ×2, 15 cm⁻¹, 2.6 km/s, 10.0 ps, 2.0%; branch 3 at q = (1/7, 1/17, 0), ×4, 18 cm⁻¹, 2.3 km/s, 5.9 ps, 1.7%; branch 2 at q = (0, 1/17, 1/5), ×4, 11 cm⁻¹, 1.3 km/s, 14 ps, 1.4%; branch 2 at q = (1/7, 1/17, 0), ×4, 9 cm⁻¹, 1.1 km/s, 20 ps, 1.4%; branch 2 at q = (0, 1/17, 0), ×2, 7 cm⁻¹, 1.4 km/s, 26 ps, 1.4%. The modes nearest Γ also stand for the longer waves that the mesh misses, so their shares, and those of the lowest frequencies, depend on the mesh. The four-phonon rates are sampled at random, so the lifetime and share of a mode that is scattered mostly that way can be far off.", "It would be 18% higher without four-phonon scattering, the same with one isotope of each element, and 1% lower by relaxation times, which treat every collision as resisting the flow. Tunnelling between modes gives 56% of it, or 0.35 W/(m K), which is left out of the shares of the heat above. Our own correction for the longest sound waves, which phono3py's mesh samples poorly, gives 5% of the conductivity. In grains of 100 nm, whose walls scatter every phonon, it is 0.60 W/(m K), or 97% as much. That includes 0.35 W/(m K) of tunnelling, which was calculated again with the walls' scattering added to the modes' widths. Of the heat in those grains, tunnelling aside, half is carried below 26 cm⁻¹ and nine tenths below 243, and the lowest three branches carry 57%. Tunnelling isn't calculated again for the mean values without four-phonon scattering and with one isotope of each element, but is held at 0.35 W/(m K).", "By the fitted force constants, the lowest optical mode at Γ is 31 cm⁻¹, moving the atoms mostly along b, with 98% of its kinetic energy on Tl (64% on Tl1 and 23% on Tl2); and the lowest mode of the waves that double the cell, at q = (1/2, 0, 1/2), is 7 cm⁻¹, with 84% of its kinetic energy on Tl (36% on Tl3 and 24% on Tl2) and 12% on Bi. Under 40 cm⁻¹ the fit can be off by tens of cm⁻¹, and can hide a weak instability. A mode can be low because its atoms are heavy, so these shares needn't show which atom is held most loosely.", "At 600 K its phonons are strongly damped. Heat then also shifts their frequencies, which is left out, and can change the value by a third or more.", "Its harmonic spectrum, by frozen waves, leaves it unsettled whether any mode is imaginary."]}, "run_times": {"this_property": ["Drawing of randomly displaced supercells: 2 s on 4 vCPUs (AMD EPYC).", "r²SCAN+rVV10 single point, 104 runs: from 5 s (42 atoms, 2×2×2 k-mesh) to 62 s (70 atoms, 18 k-points) on 16 vCPUs, summing to 29 min.", "r²SCAN DFPT permittivity and Born charges with their ground state (14 atoms, 84 k-points, further k-points of its own for the field's response): 47 s on 16 vCPUs (AMD EPYC).", "phono3py and FourPhonon, phonon Boltzmann transport with three-phonon scattering and randomly sampled four-phonon processes, after a fit of force constants to given forces (14 atoms, 595 three-phonon q-points): 4.7 min on 16 vCPUs (Intel Xeon).", "Together these used 9.1 vCPU-hours."]}}